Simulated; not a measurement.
{"formula": "ScMnFeC2", "space_group": "I-4m2", "property": "band gap", "method": {"name": "HSE06, without phonons or spin–orbit coupling", "program": "dft", "known_error": "In our tests HSE06 closed several narrow gaps, of up to 0.3 eV, and an optical one of 0.75 eV. A zero can also be false where the real crystal has a lower symmetry."}, "notes": ["The remaining notes are on the crystal's structure and ground state.", "r²SCAN puts the magnetic metals Cr, Fe and Co too low in energy beside many of their compounds, so one that has been made can seem unstable, most of all where that element is among its competing phases.", "r²SCAN can give a metal moments that are too large, or that the real one lacks, and can choose the wrong order."], "structure": {"cell": {"a": 3.325, "c": 9.222}, "sites": [["Sc", "2a", 0, 0, 0], ["Mn", "2c", 0, 0.5, 0.25], ["Fe", "2d", 0, 0.5, 0.75], ["C", "4e", 0, 0, 0.3682]], "relaxed_in": "r²SCAN", "starting_structure": "a guess, made by putting other elements into a known structure and scaling its cell"}, "values": {"band_gap_eV": 0.0}, "ground_state": {"method": "r²SCAN", "program": "dft", "energy_above_hull_meV_per_atom": 249, "band_gap_eV": 0.0, "magnetic_order": "ferromagnetic"}, "notes_on_the_results": {"notes": ["Neither spin has a gap at the Fermi level in HSE06."]}, "run_times": {"this_property": ["HSE06 single point with band energies (5 atoms, 256 k-points, bands at 7 k-points, spin-polarised): 20 s on 16 vCPUs (AMD EPYC).", "HSE06 single point (5 atoms, 256 k-points, spin-polarised): 22 s on 16 vCPUs (AMD EPYC).", "Together these used 11 vCPU-minutes."]}}